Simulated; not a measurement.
{"formula": "ZrCuSn2", "space_group": "P4/nmm", "property": "vacancy", "of": {"defect": "Cu vacancy", "charge": 0}, "method": {"name": "r²SCAN supercell, relaxed in a fixed cell", "program": "dft", "known_error": "In 25 pure metals the vacancy's energy was 0.3 eV from the measured one on average and up to 1.1 eV off; no alloy or metallic compound was checked, and of magnetic compounds only two oxides, whose O vacancies were 0.3 and 0.9 eV too high."}, "notes": ["It is in a supercell of 48 atoms that repeats every 9.3 Å.", "In the compound the chemical potential of Cu is at most its element's, and wherever it is lower, the vacancy costs less by as much.", "The values leave out spin–orbit coupling."], "values": {"formation_energy_with_its_atom_put_in_its_element_eV": 0.4, "the_same_with_no_atom_moved_eV": 0.68, "element_as": "fcc Cu (space group Fm-3m)", "change_of_net_moment_muB": 0.0}, "structure": {"origin_choice": 2, "cell": {"a": 4.158, "c": 9.289}, "sites": [["Zr", "2c", 0.25, 0.25, 0.2492], ["Cu", "2a", 0.75, 0.25, 0], ["Sn", "2b", 0.75, 0.25, 0.5], ["Sn", "2c", 0.25, 0.25, 0.8291]], "relaxed_in": "r²SCAN", "starting_structure": "a calculated one from the Materials Cloud three-dimensional crystals database, as copied in the data set Massive Atomic Diversity"}, "ground_state": {"method": "r²SCAN", "program": "dft", "energy_above_hull_meV_per_atom": 0, "magnetic_order": "none"}, "notes_on_the_results": {"notes": ["Relaxing moves the nearest atoms: 4 Sn by 0.21 Å inwards; 4 Cu by 0.11 Å outwards; 4 Zr by 0.01 Å inwards.", "A learned potential (PET-OMat) gave DFT its first guess, and found no other low minimum by pushing the atoms around this vacancy."]}, "run_times": {"this_property": ["The learned potential PET-OMat, relaxations of a supercell with a vacancy (47 atoms, 1 defect position): 28 s on 16 vCPUs (AMD EPYC).", "r²SCAN relaxation in a fixed cell, 2 runs (18 k-points): 49 s (48 atoms, 4 steps) and 55 s (47 atoms, 5 steps) on 16 vCPUs (AMD EPYC).", "r²SCAN single point, 5 runs: from 33 s (47 atoms, 18 k-points) to 4.0 min (47 atoms, 168 k-points) on 16 vCPUs (AMD EPYC), summing to 7.8 min.", "r²SCAN single point (8 atoms, 108 k-points): 12 s on 4 vCPUs (AMD EPYC).", "Together these used 2.7 vCPU-hours.", "Its runs, timed or not, include those on the perfect crystal, but not any shared ones behind its element's energy."]}}